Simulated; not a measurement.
{"formula": "Ag2AuPS4", "space_group": "Fmm2", "property": "Seebeck coefficient against doping and temperature", "of": {"carriers": "holes"}, "method": {"name": "Boltzmann equation at a constant relaxation time, on HSE06's bands with spin–orbit coupling, as our own script fitted them to its levels and r²SCAN's", "program": "The DFT code and BoltzTraP2 26.3.1", "known_error": "In our only tests with gaps over 1 eV in r²SCAN, on three oxides and TiCoSb, whose gaps reach 2.2 eV, it fell short of all 14 measured coefficients, typically by a third."}, "notes": ["BoltzTraP2 interpolated the bands from 307 k-points that symmetry leaves distinct, and misses further points near the edges by about 1 meV.", "Each mass is that of one parabolic band with as many holes and the same conductivity or Seebeck coefficient.", "The values without an axis are for grains of all orientations side by side.", "While one sign of carrier conducts, the coefficient depends on how the relaxation time changes with energy, and not on its length. The second set of values has scattering in proportion to the density of states, which in doped crystals missed measurements by more, nearly always falling short, and sometimes had the wrong sign.", "Doping only moves the Fermi level in the static crystal's bands, which is crude at 10²¹ per cm³. Phonon drag and polarons are left out, and whether the crystal can be so doped or so heated isn't calculated.", "The remaining notes are on the crystal's structure and ground state.", "r²SCAN puts Cu's and Ag's filled d levels too high, so such a compound's gap is typically 0.6 to 1.1 eV too narrow, and can close."], "structure": {"cell": {"a": 7.624, "b": 8.715, "c": 10.742}, "sites": [["Ag", "8b", 0.25, 0.25, 0], ["Au", "4a", 0, 0, 0.1752], ["P", "4a", 0, 0, 0.7515], ["S", "8c", 0, 0.2011, 0.8431], ["S", "8d", 0.2063, 0, 0.6175]], "relaxed_in": "r²SCAN", "starting_structure": "a calculated one from the Alexandria database"}, "values": {"net_doping_per_cm3": [1e+18, 1e+19, 1e+20, 1e+21], "seebeck_coefficient_microvolt_per_K": {"300 K": [521, 326, 159, 83], "600 K": [664, 468, 281, 132], "900 K": [738, 540, 345, 168]}, "seebeck_coefficient_with_scattering_by_density_of_states_microvolt_per_K": {"300 K": [451, 256, 84, 12], "600 K": [554, 357, 168, 36], "900 K": [628, 430, 237, 75]}, "seebeck_coefficient_by_axis_microvolt_per_K": {"a": {"300 K": [512, 316, 144, 63], "600 K": [637, 439, 252, 112], "900 K": [714, 516, 322, 152]}, "b": {"300 K": [537, 343, 180, 99], "600 K": [697, 500, 311, 149], "900 K": [760, 562, 366, 179]}, "c": {"300 K": [540, 346, 187, 95], "600 K": [698, 501, 312, 142], "900 K": [760, 562, 366, 179]}}, "conductivity_over_relaxation_time_1e18_per_ohm_m_s": {"300 K": [0.029, 0.29, 2.7, 21], "600 K": [0.023, 0.23, 2.2, 18], "900 K": [0.018, 0.18, 1.8, 15]}, "conductivity_over_relaxation_time_by_axis_1e18_per_ohm_m_s": {"a": {"300 K": [0.055, 0.54, 4.9, 27], "600 K": [0.037, 0.37, 3.5, 23], "900 K": [0.026, 0.26, 2.5, 19]}, "b": {"300 K": [0.022, 0.22, 2.2, 24], "600 K": [0.022, 0.22, 2.2, 21], "900 K": [0.02, 0.2, 1.9, 18]}, "c": {"300 K": [0.0096, 0.096, 0.96, 12], "600 K": [0.0099, 0.099, 0.99, 9.6], "900 K": [0.0087, 0.087, 0.87, 8.0]}}, "fermi_level_below_the_valence_band_top_eV": {"300 K": [-0.09, -0.03, 0.05, 0.19], "600 K": [-0.25, -0.13, -0.01, 0.16], "900 K": [-0.46, -0.28, -0.09, 0.11]}, "conductivity_mass_in_electron_masses": {"300 K": [0.97, 0.98, 1.0, 1.3], "600 K": [1.2, 1.2, 1.3, 1.6], "900 K": [1.6, 1.6, 1.6, 1.9]}, "seebeck_mass_in_electron_masses": {"300 K": [1.2, 1.3, 1.4, 2.9], "600 K": [1.9, 1.9, 2.0, 2.6], "900 K": [2.2, 2.2, 2.3, 2.4]}, "highest_power_factor_over_relaxation_time_1e10_W_per_m_K2_s": {"300 K": 15, "600 K": 32, "900 K": 42}, "doping_at_that_power_factor_per_cm3": {"300 K": 9e+20, "600 K": 9e+20, "900 K": 1e+21}, "seebeck_coefficient_at_that_power_factor_microvolt_per_K": {"300 K": 86, "600 K": 141, "900 K": 170}, "with_a_coefficient_of_at_least_100_microvolt_per_K": {"highest_power_factor_over_relaxation_time_1e10_W_per_m_K2_s": {"300 K": 14}, "doping_at_that_power_factor_per_cm3": {"300 K": 6e+20}, "seebeck_coefficient_at_that_power_factor_microvolt_per_K": {"300 K": 100}}, "gap_of_these_bands_eV": 2.12}, "ground_state": {"method": "r²SCAN", "program": "dft", "energy_above_hull_meV_per_atom": 59, "magnetic_order": "none"}, "notes_on_the_results": {"notes": ["The bands are r²SCAN's, corrected by a fit to HSE06's own levels at 46 k-points. Near the edges the fit misses a point that is left out of it by about 4 meV, on average.", "The bands have a gap of 2.12 eV, against a gap of 1.37 eV in r²SCAN with spin–orbit coupling.", "Within 0.3 eV of their top, the valence bands have maxima at the zone-boundary point k = (1, 0, 0) (one valley), at a point near k = (0.57, 0.6, 0.01) (4 valleys, in one spin–orbit branch, 0.12 eV lower), at a point near k = (0.53, 0.61, 0) (4 valleys, in one spin–orbit branch, 0.14 eV lower) and at the zone-boundary point k = (1, 0, 0) (one valley, 0.27 eV lower). Here k is in the reciprocal axes of the conventional cell. Valleys with a barrier of under 15 meV between them count as one. Where the coupling parts the spins, a valley that is named for a point may lie beside it.", "The highest power factor is sought among the dopings of 10¹⁷ to 10²¹ per cm³ that give the coefficient the carriers' own sign, and leave the Fermi level within 0.5 eV of the gap. At 300 K its coefficient is under 100 μV/K in size, so the carriers' own conduction of heat would leave a poor thermoelectric."]}, "run_times": {"this_property": ["r²SCAN+SOC single point with band energies, 6 runs (8 atoms, 4×4×4 k-mesh): from 9 s (bands at 45 k-points) to 48 s (bands at 145 k-points) on 16 vCPUs, summing to 2.0 min.", "r²SCAN+SOC single point with band energies (8 atoms, 4×4×4 k-mesh, bands at 8 k-points): 44 s on 4 vCPUs (Intel Xeon).", "Gaussian-process model of a hybrid's correction to the bands, 3 runs: 2 to 3 s each on 4 vCPUs (AMD EPYC), summing to 7 s.", "HSE06+SOC single point with band energies, 2 runs (8 atoms, 3×3×3 k-mesh, light settings): 80 s (bands at 17 k-points) and 2.3 min (bands at 21 k-points) on 16 vCPUs (Intel Xeon).", "BoltzTraP2, band interpolation and Boltzmann transport (8 atoms, 16 bands, 307 irreducible k-points): 16 s on 4 vCPUs (AMD EPYC).", "BoltzTraP2, band interpolation and search for valleys (8 atoms, 16 bands, 307 irreducible k-points): 11 s on 4 vCPUs (AMD EPYC).", "Together these used 95 vCPU-minutes."]}}